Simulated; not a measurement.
{"formula": "Ca8Bi5P", "space_group": "I-4", "property": "plasma frequency and Fermi velocity", "method": {"name": "r²SCAN+rVV10", "program": "The DFT code and BoltzTraP2 26.3.1", "known_error": "In our tests on 28 metals, its plasma frequencies missed the measured ones by 13% in the median and were mostly too high, most of all in the magnets Fe and FeSn, at 1.7 and 2.6 times the measured."}, "notes": ["BoltzTraP2 interpolated the bands from 186 irreducible k-points. The sums over the Fermi surface are at 300 K, without spin–orbit coupling. The plasma frequency is Drude's, unscreened. All electrons are taken to have one mean free path λ, which isn't calculated. Correlations that make electrons heavier are left out."], "caution": "The crystal's structure or ground state is in some doubt; see the notes after the results.", "values": {"plasma_frequency_eV": 1.89, "rms_fermi_velocity_1e5_m_per_s": 2.55, "resistivity_times_mean_free_path_1e-16_ohm_m2": 39.6, "lowest_plasma_frequency_eV": 1.8, "highest_plasma_frequency_eV": 1.94, "resistivity_times_mean_free_path_along_best_axis_1e-16_ohm_m2": 36.5, "resistivity_times_mean_free_path_along_worst_axis_1e-16_ohm_m2": 47.6}, "structure": {"cell": {"a": 9.409, "c": 9.526}, "sites": [["Ca", "8g", 0.0694, 0.197, 0.3023], ["Ca", "8g", 0.074, 0.3307, 0.9612], ["Bi", "2a", 0, 0, 0], ["Bi", "8g", 0.1216, 0.2521, 0.6316], ["P", "2c", 0, 0.5, 0.25]], "relaxed_in": "r²SCAN+rVV10", "starting_structure": "a calculated one from the Alexandria database"}, "ground_state": {"method": "r²SCAN+rVV10", "program": "dft", "energy_above_hull_meV_per_atom": 35, "magnetic_order": "none"}, "notes_on_the_results": {"notes": ["The plasma frequency is 1.94 eV in the ab plane and 1.80 along c, with a root mean square of 1.89. On their own k-mesh, these sums have 0.64 states per eV and atom at the Fermi level.", "The resistivity times λ is 36.5 × 10⁻¹⁶ Ω m² in the ab plane and 47.6 along c, with a harmonic mean of 39.6.", "The remaining notes are on the crystal's structure and ground state.", "The ground state's Fermi level lies about 0.7 eV below a gap of about 1.2 eV, with 2 holes between them for every 14 atoms.", "Spin–orbit coupling takes the ground state's density of states at the Fermi level from 0.60 to 0.35 per eV per atom. So large a change may come from a sharp peak, and is then unreliable."]}, "run_times": {"this_property": ["r²SCAN+rVV10 single point with band energies, 5 runs (14 atoms, 108 k-points): from 18 s (bands at 32 k-points) to 81 s (bands at 320 k-points) on 16 vCPUs (AMD EPYC), summing to 4.1 min.", "BoltzTraP2, band interpolation and Boltzmann transport, 3 runs (14 atoms, 5 bands): from 2 s (32 irreducible k-points) to 2 s (186 irreducible k-points) on 4 vCPUs (AMD EPYC), summing to 6 s.", "Together these used 66 vCPU-minutes."]}}